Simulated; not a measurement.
{"material": "amorphous Ge₄₂Se₅₈", "family": "selector and phase-change alloys", "design": {"base": "Se", "second": "Ge", "second_percent": 42, "third": null, "third_percent": 0, "fourth": null, "fourth_percent": 0}, "nominal_atomic_percent": {"Ge": 42.0, "Se": 58.0}, "method": "One cell of this glass, which learned potentials quenched from the melt and DFT then relaxed. One cell's values scatter about the glass's. The melts were cooled under a load, which was chosen to bring six trial glasses near their measured densities. So fast a quench leaves more disorder than a real glass has, and the composition may really crystallise or unmix. VASP then calculated the cells in r²SCAN+rVV10 at one k-point, without spin. A learned potential proposes how the ions follow a strain or a field, and directions in which it slides are pinned. That can leave one cell's modulus a fifth too high. The moduli are Voigt's averages, an upper bound. Neighbours are counted within 0.4 Å of the sum of their covalent radii but not across four-membered rings, and their means are over the atoms. The mean bond length averages each kind of bond's median. The formation energy is from the elements' crystals and molecules, with no correction. The electrons' responses are plain r²SCAN's. The spectrum is of independent electrons on a finer mesh, with the empty bands raised by HSE06's shift. Tauc's line is fitted where α is 100,000 to 400,000 per cm. The index is at 1550 nm, from that spectrum alone. The index leaves out the defects' absorption, below the Tauc gap or under 0.25 eV in r²SCAN. A nearly gapless cell's index can be a fifth from the others'.", "check_against_measurements": {"summary": "Against measurements on chalcogenide films and glasses, this method's mean error, and its root-mean-square error in a change, were: density 3% low and 4% (32 cases, and 1 with no value); Young's modulus 14% low and 20% (32 cases); index 7% high and 11% (18 cases); dielectric constant κ 4% high and 24% (8 cases, and 2 with no value); Tauc gap 22% low and 29% (27 cases). Over amorphous materials of all sorts, they were 1% high and 2% for 50 bond lengths, and 1% high and 13% for 53 coordination numbers. Between like materials the Tauc gap did no better than predicting no change. There were too few cases to judge dielectric constant κ. No formation energy or thermal conductivity was compared.", "properties": {"density": {"bar": "met", "least_change_taken_as_resolved": "10%"}, "Young's modulus": {"bar": "missed, with an error in a change of 20%, against a bar of 13% and 44% for predicting no change", "least_change_taken_as_resolved": "22%"}, "refractive index": {"bar": "missed, with an error in a change of 11%, against a bar of 3.5% and 22% for predicting no change", "least_change_taken_as_resolved": "13%"}, "mean bond length": {"bar": "missed, with an error in a change of 2.7% among films, against a bar of 2% and 22% for predicting no change", "least_change_taken_as_resolved": "4%"}, "mean coordination number": {"bar": "missed, with an error in a change of 13% (15% among films), against a bar of 10% and 69% for predicting no change", "least_change_taken_as_resolved": "17%"}}, "failed": {"Tauc gap, between like materials": "an error in a change of 29%, against a bar of 9% and 24% for predicting no change"}}, "atoms_in_the_cell": {"Ge": 42, "Se": 58}, "density_g_per_cm3": 4.55, "youngs_modulus_gpa": 20.137, "mean_coordination": 2.82, "mean_bond_length_angstrom": 2.446, "formation_energy_ev_per_atom": -0.173, "static_dielectric_constant": 13.755, "refractive_index": 2.892, "tauc_gap_ev": 1.282, "bulk_modulus_gpa": 13.632, "shear_modulus_gpa": 8.03, "electronic_dielectric_constant": 7.802, "hse06_gap_between_levels_at_gamma_ev": 1.329, "failures": [], "structure_from_the_learned_potential": {"cubic_cell_side_angstrom": 13.963, "positions_angstrom": {"Ge": [[11.677, 13.269, 5.639], [10.79, 9.194, 13.392], [1.45, 6.093, 2.693], [3.317, 0.057, 0.749], [9.473, 6.331, 0.074], [13.886, 1.611, 0.208], [10.921, 9.462, 5.109], [12.339, 1.97, 7.97], [3.391, 5.053, 5.557], [0.249, 9.772, 7.851], [1.472, 8.838, 11.332], [13.881, 7.976, 5.961], [6.224, 6.413, 8.704], [3.005, 12.665, 4.14], [10.614, 1.816, 3.245], [5.544, 10.165, 4.293], [6.552, 4.567, 13.65], [12.029, 5.041, 2.35], [11.739, 5.13, 9.329], [0.267, 12.305, 8.011], [5.605, 2.948, 7.637], [8.236, 8.17, 6.748], [13.23, 2.555, 11.119], [6.084, 13.554, 8.047], [0.656, 3.678, 7.746], [7.577, 12.617, 10.913], [8.026, 1.275, 1.28], [4.692, 7.402, 12.084], [3.926, 5.328, 9.146], [8.464, 11.385, 6.969], [0.331, 0.071, 11.263], [3.081, 9.868, 1.738], [6.765, 1.878, 11.018], [12.665, 10.98, 10.86], [8.66, 5.439, 2.381], [3.565, 11.521, 9.594], [9.094, 9.082, 2.747], [6.22, 12.057, 1.517], [2.161, 2.723, 2.773], [8.882, 12.605, 3.719], [12.93, 8.877, 2.302], [6.177, 9.743, 9.343]], "Se": [[5.684, 9.763, 1.707], [2.18, 1.479, 13.206], [6.731, 7.485, 10.833], [5.596, 12.675, 3.761], [5.233, 3.011, 12.462], [12.68, 13.841, 13.235], [12.453, 13.062, 9.602], [0.224, 4.571, 10.071], [8.629, 9.692, 8.806], [3.395, 6.754, 3.932], [11.502, 7.643, 6.572], [13.153, 3.657, 13.265], [8.524, 12.342, 1.194], [11.04, 11.319, 6.905], [8.534, 0.7, 11.978], [2.02, 12.304, 1.793], [2.305, 2.984, 5.149], [12.101, 10.531, 0.878], [5.645, 8.252, 7.29], [13.4, 9.959, 4.363], [8.277, 1.11, 3.829], [5.37, 6.554, 0.221], [0.041, 13.53, 5.969], [12.266, 4.337, 6.986], [11.12, 7.459, 2.748], [2.261, 4.463, 1.2], [10.56, 1.207, 6.483], [2.202, 13.407, 8.712], [6.902, 3.865, 1.943], [5.554, 1.04, 6.302], [12.607, 9.086, 9.499], [4.14, 1.45, 2.471], [8.545, 8.605, 0.069], [11.014, 2.749, 10.039], [0.736, 7.782, 1.168], [11.344, 12.92, 3.338], [5.708, 4.738, 6.038], [8.401, 13.385, 8.57], [3.668, 2.97, 8.99], [10.161, 4.408, 3.923], [8.439, 6.005, 7.944], [2.31, 6.064, 7.458], [5.153, 13.049, 13.601], [7.631, 7.248, 3.522], [11.523, 6.963, 12.924], [3.013, 10.145, 4.362], [2.396, 9.4, 8.959], [5.131, 11.534, 7.389], [3.008, 5.952, 11.221], [10.246, 2.063, 0.835], [7.491, 3.118, 9.106], [10.474, 10.938, 11.821], [13.707, 5.419, 4.136], [0.703, 11.121, 12.074], [5.31, 0.023, 10.319], [8.553, 4.849, 12.439], [0.092, 1.555, 2.587], [3.685, 9.479, 12.467]]}}, "structure_relaxed_by_dft": {"cubic_cell_side_angstrom": 14.069, "positions_angstrom": {"Ge": [[11.556, 13.153, 5.645], [10.899, 9.302, 13.399], [1.521, 6.134, 2.491], [3.169, 13.912, 0.895], [9.572, 6.458, 0.04], [13.972, 1.583, 0.067], [10.329, 9.215, 5.52], [12.324, 1.75, 7.938], [3.199, 5.152, 5.549], [0.387, 9.833, 7.749], [1.696, 8.889, 11.292], [0.096, 8.115, 5.724], [6.588, 6.127, 8.721], [2.999, 13.056, 4.391], [10.744, 1.802, 3.318], [5.679, 10.499, 4.666], [6.637, 4.711, 13.765], [12.169, 5.156, 2.141], [11.905, 5.082, 8.999], [0.269, 12.362, 7.91], [5.479, 3.079, 7.784], [8.594, 8.293, 7.233], [13.324, 2.541, 11.016], [6.171, 13.742, 8.348], [0.774, 3.538, 7.747], [7.46, 12.927, 11.384], [8.024, 1.34, 1.271], [4.739, 7.417, 12.15], [3.862, 5.78, 9.103], [8.445, 11.552, 7.313], [0.368, 0.058, 11.227], [2.495, 9.901, 2.884], [6.75, 2.086, 11.114], [12.911, 10.985, 10.826], [8.833, 5.558, 2.354], [3.53, 11.733, 9.632], [9.422, 9.222, 2.856], [6.05, 11.971, 1.68], [2.126, 2.737, 2.679], [8.733, 12.775, 3.754], [13.193, 8.911, 2.087], [6.119, 9.535, 9.479]], "Se": [[5.429, 9.774, 2.181], [2.185, 1.245, 13.324], [6.802, 7.497, 10.924], [5.571, 12.946, 3.832], [5.251, 3.218, 12.573], [12.755, 13.941, 13.138], [12.613, 13.068, 9.579], [0.243, 4.565, 10.012], [8.652, 9.851, 9.165], [3.335, 6.892, 3.903], [11.847, 7.575, 6.402], [13.357, 3.644, 13.19], [8.337, 12.414, 1.25], [11.006, 11.207, 7.006], [8.523, 0.972, 12.16], [1.782, 12.413, 2.153], [2.26, 3.008, 5.059], [12.337, 10.585, 0.698], [6.095, 8.203, 7.268], [14.066, 10.072, 3.951], [8.331, 1.215, 3.835], [5.498, 6.714, 0.228], [13.895, 13.508, 5.852], [12.502, 4.002, 6.767], [11.401, 7.588, 2.818], [2.491, 4.462, 1.128], [10.397, 0.918, 6.591], [2.223, 13.508, 8.451], [7.042, 4.001, 1.954], [5.644, 1.084, 6.55], [12.847, 9.105, 9.42], [4.076, 1.39, 2.461], [8.688, 8.741, 0.086], [11.069, 2.782, 9.965], [0.793, 7.71, 0.862], [11.21, 12.793, 3.354], [5.533, 4.802, 6.09], [8.461, 13.481, 8.993], [3.65, 3.263, 9.195], [10.388, 4.452, 3.806], [9.029, 6.137, 8.046], [1.805, 5.92, 7.342], [4.954, 12.884, 13.831], [7.902, 7.356, 3.561], [11.605, 7.067, 12.957], [3.16, 10.59, 5.19], [2.575, 9.514, 8.852], [5.274, 11.721, 7.631], [3.012, 5.986, 11.407], [10.351, 1.878, 0.889], [7.511, 3.174, 9.12], [10.71, 11.032, 11.798], [13.885, 5.44, 3.926], [0.867, 11.22, 11.999], [5.262, 0.211, 10.549], [8.647, 4.932, 12.547], [14.044, 1.7, 2.458], [3.828, 9.548, 12.459]]}}, "run_times": ["melt and quench on a learned NEP in LAMMPS, and an anneal on PET-MAD-S 1.6, 6 runs (100 atoms): 879 to 1,271 s each on 4 vCPUs (AMD EPYC).", "r²SCAN+rVV10 relaxation in VASP, 6 runs (100 atoms): 599 to 1,491 s each on 16 vCPUs (AMD EPYC, Intel Xeon).", "r²SCAN response to a field in VASP, 4 runs (100 atoms): 952 to 1,137 s each on 16 vCPUs (Intel Xeon).", "r²SCAN+rVV10 force constants in VASP, 4 runs (100 atoms): 426 to 960 s each on 16 vCPUs (AMD EPYC, Intel Xeon).", "r²SCAN+rVV10 elastic constants in VASP, 6 runs (100 atoms): 595 to 1,159 s each on 16 vCPUs (AMD EPYC, Intel Xeon).", "HSE06 levels in VASP, 4 runs (100 atoms): 144 to 221 s each on 16 vCPUs (AMD EPYC, Intel Xeon).", "r²SCAN optical spectrum in VASP, 4 runs (100 atoms): 330 to 411 s each on 16 vCPUs (Intel Xeon)."]}